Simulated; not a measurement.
{"formula": "La2CF2", "space_group": "P-3m1", "property": "effective masses", "method": {"name": "r²SCAN without spin–orbit coupling or phonons, as the bare bands' conductivity masses, averaged over each edge's carriers at 300 K", "program": "The DFT code and BoltzTraP2 26.3.1", "known_error": "We have no test on bands as narrow as its holes', whose masses depend strongly on the functional, and whose real carriers often hop as small polarons, while in our tests the electrons' masses of 12 semiconductors were 8% off HSE06's."}, "notes": ["A carrier's mass is the harmonic mean over directions.", "The distance to the next band is the least at one k-point, among the states within 0.1 eV of the edge."], "structure": {"cell": {"a": 3.948, "c": 6.756}, "sites": [["La", "2d", "1/3", "2/3", 0.219], ["C", "1a", 0, 0, 0], ["F", "2d", "1/3", "2/3", 0.6133]], "relaxed_in": "r²SCAN", "starting_structure": "a calculated one from the Open Quantum Materials Database"}, "values": {"electron_mass_mₑ": 0.74, "electron_masses_by_direction_mₑ": {"in the ab plane": 0.67, "along c": 0.93}, "electron_density_of_states_mass_mₑ": 1.7, "effective_density_of_conduction_states_at_300_K_per_cm3": 5.6e+19, "conduction_bottom_at": "M", "distance_to_the_next_conduction_band_eV": 1.83, "hole_mass_mₑ": 5.8, "hole_masses_by_direction_mₑ": {"in the ab plane": 4.7, "along c": 11}, "hole_density_of_states_mass_mₑ": 12, "effective_density_of_valence_states_at_300_K_per_cm3": 1e+21, "valence_top_at": "M", "distance_to_the_next_valence_band_eV": 0.03}, "ground_state": {"method": "r²SCAN", "program": "dft", "energy_above_hull_meV_per_atom": 4, "magnetic_order": "none"}, "notes_on_the_results": {"notes": ["The remaining notes are on the crystal's structure and ground state.", "At its size, the gap in r²SCAN is typically 20 to 40% too narrow, by our tests, and can be under half the real one."]}, "run_times": {"this_property": ["r²SCAN single point with band energies, 5 runs (5 atoms, 144 k-points): from 8 s (bands at 76 k-points) to 10 s (bands at 228 k-points) on 4 vCPUs (AMD EPYC), summing to 43 s.", "BoltzTraP2, band interpolation and Boltzmann transport (5 atoms, 4 bands, 491 irreducible k-points): 12 s on 4 vCPUs (AMD EPYC).", "Together these used 3.7 vCPU-minutes."]}}